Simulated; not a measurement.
{"formula": "C16H17ClO2Sn", "space_group": "Cc", "property": "relaxed structure and formation energy", "method": {"name": "r²SCAN+rVV10", "program": "dft", "known_error": "On molecular and organic crystals with hydrogen in our tests, none with a Hubbard U, it put 14 formation energies 0.1 eV per atom below their measured enthalpies, and made volumes 5% too small, on average. Its competing phases and elements may have used one too. Put on one zero, their energies agreed within 0.13 meV per atom in nine of ten, but about one magnetic run in fifty ended in another state."}, "notes": ["The values with spin–orbit coupling rest on a further run, with no atom moved. All the others leave it out.", "The hull is built from a list of measured and predicted phases of these elements, in the same method. Most of those were relaxed by a learned potential and then loosely by DFT, which in a few left the potential's cell as it was.", "The formation energy leaves out zero-point energy, which matters with so much hydrogen.", "An organic compound can lie far above the hull and still keep, since its bonds change only over high barriers.", "The groups are judged by their atoms' distances, and leave out bonds to metals.", "A label such as H1 counts that element's sites, in the structure's order.", "Our list of phases has no other structure of this formula, so none was compared.", "The gap in r²SCAN+rVV10 is typically 20 to 30% too narrow, by our tests."], "structure": {"cell": {"a": 11.899, "b": 12.24, "c": 10.725, "beta": 94.64}, "sites": [["Sn", "4a", 0.0041, 0.0581, -0.0009], ["H", "4a", -0.0244, 0.2138, 0.5441], ["H", "4a", 0.0021, 0.4353, 0.3574], ["H", "4a", 0.0522, 0.3429, 0.9168], ["H", "4a", 0.0894, 0.4825, 0.0835], ["H", "4a", 0.1446, 0.1052, 0.4553], ["H", "4a", 0.1617, 0.1489, 0.2262], ["H", "4a", 0.1602, 0.3043, 0.3731], ["H", "4a", 0.2012, 0.0213, 0.5781], ["H", "4a", 0.1988, 0.0375, 0.7989], ["H", "4a", 0.1992, 0.2973, 0.7762], ["H", "4a", 0.2601, 0.118, 0.9226], ["H", "4a", 0.2735, 0.4259, 0.6088], ["H", "4a", 0.3184, 0.0106, 0.3916], ["H", "4a", 0.3494, 0.0835, 0.6874], ["H", "4a", 0.3526, 0.2342, 0.536], ["H", "4a", 0.3419, 0.3109, 0.0988], ["H", "4a", 0.3849, 0.3884, 0.8012], ["C", "4a", 0.0062, 0.1948, 0.1218], ["C", "4a", 0.0031, 0.3683, 0.2915], ["C", "4a", 0.0926, 0.2071, 0.2169], ["C", "4a", 0.0916, 0.2938, 0.3009], ["C", "4a", 0.1326, 0.3843, 0.9279], ["C", "4a", 0.1628, 0.0205, 0.482], ["C", "4a", 0.1536, 0.4626, 0.0209], ["C", "4a", 0.2156, 0.3589, 0.8484], ["C", "4a", 0.239, 0.0343, 0.8939], ["C", "4a", 0.2576, 0.4851, 0.5342], ["C", "4a", 0.32, 0.4108, 0.862], ["C", "4a", 0.3418, 0.4893, 0.9553], ["C", "4a", 0.4175, 0.1424, 0.696], ["C", "4a", 0.4194, 0.228, 0.6111], ["C", "4a", 0.4277, 0.2839, 0.1264], ["C", "4a", 0.478, 0.3618, 0.2261], ["O", "4a", 0.0042, 0.0446, 0.6919], ["O", "4a", 0.4876, 0.3294, 0.3385], ["Cl", "4a", 0.42, 0.1447, 0.1745]], "relaxed_in": "r²SCAN+rVV10", "before_relaxation": {"source": "a measured one from the Crystallography Open Database", "space_group": "Cc", "cell": {"a": 12.265, "b": 12.542, "c": 10.98, "beta": 93.59}, "sites": [["Sn", "4a", 0, 0.0592, 0], ["H", "4a", 0.0002, 0.2218, 0.5772], ["H", "4a", 0.0021, 0.4256, 0.3289], ["H", "4a", 0.0744, 0.3548, 0.9185], ["H", "4a", 0.1039, 0.4815, 0.0709], ["H", "4a", 0.1365, 0.0859, 0.4364], ["H", "4a", 0.1434, 0.1579, 0.2138], ["H", "4a", 0.1435, 0.3026, 0.3454], ["H", "4a", 0.185, 0.0344, 0.5576], ["H", "4a", 0.2033, 0.0546, 0.8262], ["H", "4a", 0.2135, 0.3113, 0.7936], ["H", "4a", 0.2515, 0.1068, 0.9477], ["H", "4a", 0.2726, 0.4352, 0.5985], ["H", "4a", 0.2984, 0.0018, 0.4035], ["H", "4a", 0.3604, 0.0962, 0.6808], ["H", "4a", 0.3602, 0.241, 0.5493], ["H", "4a", 0.3784, 0.3085, 0.0933], ["H", "4a", 0.3822, 0.3946, 0.8211], ["C", "4a", 0.0018, 0.1941, 0.1185], ["C", "4a", 0.002, 0.3675, 0.2762], ["C", "4a", 0.0867, 0.2071, 0.2072], ["C", "4a", 0.0868, 0.2939, 0.286], ["C", "4a", 0.142, 0.3882, 0.9295], ["C", "4a", 0.1517, 0.0184, 0.4772], ["C", "4a", 0.1597, 0.4641, 0.0209], ["C", "4a", 0.2253, 0.3621, 0.8547], ["C", "4a", 0.2336, 0.0406, 0.9074], ["C", "4a", 0.2607, 0.486, 0.5374], ["C", "4a", 0.3264, 0.412, 0.8712], ["C", "4a", 0.3441, 0.4879, 0.9625], ["C", "4a", 0.4171, 0.1455, 0.6875], ["C", "4a", 0.417, 0.2323, 0.6086], ["C", "4a", 0.4447, 0.2825, 0.1362], ["C", "4a", 0.4816, 0.365, 0.2329], ["O", "4a", 0.0038, 0.0449, 0.6968], ["O", "4a", 0.486, 0.3352, 0.3431], ["Cl", "4a", 0.4201, 0.155, 0.1878]]}}, "values": {"formation_energy_eV_per_atom": -0.139, "energy_above_hull_meV_per_atom": 209, "cohesive_energy_eV_per_atom": 4.83, "band_gap_eV": 4.64, "gap_is_direct": false, "least_direct_gap_eV": 4.66, "density_g_per_cm3": 1.69, "volume_Å3_per_atom": 10.52, "magnetic_order": "none", "formation_energy_with_spin_orbit_eV_per_atom": -0.139, "band_gap_with_spin_orbit_eV": 4.64, "least_direct_gap_with_spin_orbit_eV": 4.66, "covalent_groups_of_non_metals_per_formula_unit": {"C2H2ClO2": 1, "C6H5": 2, "C2H5": 1}, "dimensions_of_bonding": 1, "is_polar": true, "nearest_neighbours_Å": {"H–C": 1.08, "C–O": 1.25, "C–C": 1.39, "C–Cl": 1.78, "Sn–C": 2.12}, "neighbours": {"Sn": "3 C (1 at 2.12, 1 at 2.13 and 1 at 2.14 Å) and 2 O at 2.20 and 2.42 Å [SnC₃O₂ trigonal bipyramid]", "H1, H2, H3, H4, H5, H6, H7, H8, H9, H10, H11, H12, H13, H14, H15, H16 and H17": "1 C at 1.08 to 1.09 Å", "C1 and C12": "2 C at 1.40 Å (119° apart) and 1 Sn at 2.12 to 2.13 Å", "C2, C3, C4, C5, C7, C8, C10, C11, C13 and C14": "1 H at 1.08 to 1.09 Å and 2 C at 1.39 to 1.40 Å (C–C–C 120 to 121°)", "C6": "2 H at 1.09 Å (107° apart), 1 C at 1.52 Å and 1 Sn at 2.14 Å (C–C–Sn 115°)", "C9": "3 H at 1.09 Å and 1 C at 1.52 Å", "C15": "2 H at 1.09 Å (108° apart), 1 C at 1.52 Å and 1 Cl at 1.78 Å (C–C–Cl 115°)", "C16": "2 O at 1.25 and 1.27 Å (124° apart) and 1 C at 1.52 Å", "O1 and O2": "1 C at 1.25 to 1.27 Å and 1 Sn at 2.20 to 2.42 Å (C–O–Sn 123 to 138°)", "Cl": "1 C at 1.78 Å"}, "lowest_mixture_of_other_formulas": [{"formula": "CH4", "space_group": "I-43m", "share_of_atoms": 0.507, "formation_energy_eV_per_atom": -0.258, "structure_is_from": "the Materials Project"}, {"formula": "C", "share_of_atoms": 0.331}, {"formula": "SnCl2·2H2O", "space_group": "P2_1/c", "share_of_atoms": 0.122, "formation_energy_eV_per_atom": -1.137, "structure_is_from": "the Materials Project"}, {"formula": "SnO2", "space_group": "P4_2/mnm", "share_of_atoms": 0.041, "formation_energy_eV_per_atom": -1.953, "structure_is_from": "the Materials Project"}], "energy_above_that_mixture_meV_per_atom": 209}, "measured": ["Measured at 298 K: a = 12.265 Å, b = 12.542 Å, c = 10.980 Å and β = 93.59° (Amini et al., Acta Crystallographica E, 2006; COD 2210393). The relaxed volume is 7.6% smaller. In the measured cell, the relaxed fractional coordinates put every atom but H within 0.22 Å of its measured place, and every H within 0.46 Å. A measured place of H is often rough, above all where it was found with X-rays, which hardly see H and put it too near the atom that it is bonded to."], "notes_on_the_results": {"notes": ["DFT reaches this structure both by itself and after a learned potential has taken the relaxation's first steps. No distortion of lower symmetry was looked for, except any that an order of spins or orbitals brings, so the crystal may be unstable against one.", "Its volume ends 8% smaller than in the measured structure from which it began. The calculation leaves out thermal and zero-point expansion.", "The strongest bonds, judged by their lengths, form chains, and the shortest contact between those is H–H at 2.17 Å. Between atoms other than H it is C–O at 3.24 Å.", "The formation energy is relative to grey Sn, H₂ molecules, graphite, O₂ molecules and Cl₂ molecules.", "No moments survive from a start with parallel spins.", "The band gap is indirect, from Γ to a point near k = (0, 0.8, 0). The least direct gap lies at a point near k = (0, 0.66, 0). Here k is in the reciprocal axes of the conventional cell."]}, "run_times": {"relaxation_and_ground_state": ["The learned potential PET-MAD, first guess at the structure, which DFT may not use (74 atoms): 64 s on 4 vCPUs (AMD EPYC).", "r²SCAN+rVV10 single point, 3 runs (74 atoms): from 11 s (8 k-points) to 35 s (18 k-points, spin-polarised) on 16 vCPUs (AMD EPYC), summing to 80 s.", "r²SCAN+rVV10 relaxation, 4 runs (74 atoms): from 25 s (18 k-points, 2 steps) to 73 s (18 k-points, 12 steps) on 16 vCPUs (AMD EPYC), summing to 3.0 min.", "r²SCAN+rVV10 single point with band energies, 3 runs (74 atoms, 18 k-points): from 33 s (bands at 23 k-points) to 57 s (bands at 59 k-points) on 16 vCPUs (AMD EPYC), summing to 2.1 min.", "r²SCAN+rVV10+SOC single point with band energies (74 atoms, 8 k-points, bands at 12 k-points): 57 s on 16 vCPUs (AMD EPYC).", "Together these used 2.0 vCPU-hours."]}}